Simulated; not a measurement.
{"formula": "Ba0.5Sr1.5CuO3", "space_group": "Immm", "property": "random alloy", "of": {"alloy": "(Ba1-xSrx)2CuO3", "x": 0.75}, "method": {"name": "r²SCAN on a special quasirandom cell of 60 atoms, at 0 K and without the entropy of mixing; the gap is HSE06's without spin–orbit coupling, from that cell's highest filled level to its lowest empty one", "program": "The DFT code, and icet 4.0 for the arrangement", "known_error": "In our tests on nine magnetic oxides of copper, HSE06's gap was always wider than the measured one, by 1.4 eV on average."}, "notes": ["The gap is that of one small arrangement, whose outermost levels may lie on a few atoms, so it can differ in a larger cell.", "Without a U, r²SCAN's gap in a compound with moments on an open d shell can be several times too narrow, or missing.", "r²SCAN can choose the wrong magnetic order for an end member, or give one to a crystal that really has none.", "The distances are means over each shared site's 7 nearest atoms.", "The formation energy is relative to bcc Ba, fcc Sr (ferromagnetic in r²SCAN, unlike the real metal; the moments lower it by about 8 meV per atom), fcc Cu and O₂ molecules.", "Our list of phases has no other structure of this formula, so none was compared."], "structure": {"cell": {"a": 3.59, "b": 3.965, "c": 12.749}, "sites": [[{"Ba": 0.25, "Sr": 0.75}, "4i", 0, 0, 0.3533], ["Cu", "2a", 0, 0, 0], ["O", "2d", 0.5, 0, 0.5], ["O", "4i", 0, 0, 0.1526]], "relaxed_in": "r²SCAN", "starting_structure": "one between the relaxed Ba2CuO3 and Sr2CuO3, both begun in the structure of Ba2CuO3, which is a calculated one from the Materials Project"}, "values": {"band_gap_eV": 2.97, "mixing_energy_meV_per_atom": 13.8, "interaction_parameter_eV_per_shared_site": 0.22, "formation_energy_eV_per_atom": -2.271, "net_spin_moment_μB_per_atom": 0.0, "mean_sizes_of_spin_moments_in_atomic_spheres_μB": {"Cu": 0.44}, "density_g_per_cm3": 5.7, "volume_Å3_per_atom": 15.12, "volume_above_vegards_law_percent": 0.2, "mean_nearest_neighbour_distances_Å": {"Ba–O": 2.7, "Sr–O": 2.62}}, "ground_state": {"method": "r²SCAN", "program": "dft", "energy_above_hull_meV_per_atom": 14}, "notes_on_the_results": {"notes": ["The cell's spins were started in the antiferromagnetic order that was found for Sr2CuO3. No other start was tried, so a lower state may exist, and a real alloy's spins may be disordered. The mixing energy is taken from each end member's own lowest state, which for Ba2CuO3 is antiferromagnetic.", "The structure is the supercell's average, in Ba2CuO3's symmetry, and the atoms lie up to 0.18 Å from its sites. A learned potential took the relaxation's first steps, and DFT finished it."]}, "run_times": {"this_property": ["r²SCAN single point, 18 runs: from 6 s (6 atoms, 432 k-points, light settings) to 41 s (12 atoms, 144 k-points, spin-polarised, light settings) on 4 vCPUs, summing to 4.2 min.", "r²SCAN single point, 10 runs (spin-polarised): from 6 s (12 atoms, 144 k-points, light settings) to 3.1 min (60 atoms, 48 k-points) on 16 vCPUs, summing to 5.0 min.", "r²SCAN relaxation, 4 runs (6 atoms): from 10 s (392 k-points, 5 steps) to 19 s (392 k-points, 4 steps) on 4 vCPUs, summing to 57 s.", "r²SCAN relaxation, 5 runs (spin-polarised): from 7 s (12 atoms, 90 k-points, 6 steps) to 3.7 min (60 atoms, 36 k-points, 4 steps) on 16 vCPUs, summing to 4.6 min.", "r²SCAN relaxation (12 atoms, 90 k-points, spin-polarised, 7 steps): 3.6 min on 16 vCPUs (Intel Xeon).", "r²SCAN single point, 2 runs (12 atoms, 200 k-points, spin-polarised): 56 to 86 s each on 16 vCPUs (Intel Xeon).", "r²SCAN single point with band energies, 9 runs (spin-polarised): from 9 s (12 atoms, 200 k-points, bands at 41 k-points) to 7.3 min (60 atoms, 48 k-points, bands at 91 k-points) on 16 vCPUs, summing to 23 min.", "The learned potential PET-MAD, first guess at the structure, which DFT may not use (6 atoms): 14 s on 4 vCPUs (Intel Xeon).", "The learned potential PET-OMat, relaxations of the shaken end members, with the choice of their supercell (60 atoms): 25 s on 4 vCPUs (Intel Xeon).", "icet and the learned potential PET-OMat, search for a special quasirandom structure, and its relaxation to start DFT from (60 atoms): 32 s on 4 vCPUs (Intel Xeon).", "HSE06 single point with band energies (60 atoms, 6 k-points, bands at 8 k-points, spin-polarised): 6.6 min on 32 vCPUs (AMD EPYC).", "Together these used 14 vCPU-hours.", "Its runs, timed or not, include those on its pure end members."]}}